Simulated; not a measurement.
{"formula": "Mn3Ga", "space_group": "P4mm", "property": "magnetic ground state among collinear orders", "method": {"name": "r²SCAN", "program": "dft", "known_error": "On metals of V to Ni other than oxides and halides in our tests, it told rightly whether a magnet has a net moment or is an antiferromagnet in 82 of 96, made strong magnets' net moments 14% too large on average, and gave moments to 13 of 22 that have no magnetic order. Its competing phases and elements may have used any of our builds. Put on one zero, their energies agreed within 0.13 meV per atom in nine of ten, but about one magnetic run in fifty ended in another state."}, "notes": ["The moments are spins alone, and a site's is that within a sphere whose radius is about 0.4 of its atom's shortest bond.", "A label such as Mn1 counts that element's sites, in the structure's order.", "Plain r²SCAN's moments in the antiferromagnetic metals that we tested were about right where the measured ones are large, but 1 to 2 μB too high where those are about 2 μB or less. Plain r²SCAN also gives moments, small or large, to many metals that have no magnetic order.", "r²SCAN's large moments on Mn made several metals' volumes over 5% too large in our tests."], "caution": "Some of these results are doubtful; see the notes after them.", "structure": {"cell": {"a": 3.852, "c": 3.842}, "sites": [["Mn", "1a", 0, 0, 0], ["Mn", "2c", 0.5, 0, 0.4814], ["Ga", "1b", 0.5, 0.5, 0.9648]], "relaxed_in": "r²SCAN", "starting_structure": "a calculated one from the Alexandria database"}, "values": {"magnetic_order": "antiferromagnetic", "kind_of_order_is_decided_in_this_method": false, "net_moment_μB_per_formula_unit": 0.0, "site_moments_μB": {"Mn1": [3.63, -3.63], "Mn2": [3.53, -3.53], "Ga": [0.08, -0.08]}, "list_of_orders": [{"order": "spins opposed in all of the Mn1–Mn2 pairs at 2.73 Å, none of the Mn2–Mn2 pairs at 2.80 Å and none of the Mn1–Mn1 pairs at 3.76 Å", "energy_meV_per_magnetic_atom": -88}, {"order": "spins opposed in half of the Mn1–Mn2 pairs at 2.73 Å, all of the Mn2–Mn2 pairs at 2.80 Å and none of the Mn1–Mn1 pairs at 3.76 Å", "energy_meV_per_magnetic_atom": -76}, {"order": "the ground state's order (spins opposed in half of the Mn1–Mn2 pairs at 2.73 Å, none of the Mn2–Mn2 pairs at 2.80 Å and all of the Mn1–Mn1 pairs at 3.76 Å)", "energy_meV_per_magnetic_atom": -66}, {"order": "parallel spins", "energy_meV_per_magnetic_atom": 0}]}, "measured": ["Measured on Mn3Ga (D022, I4/mmm): saturation moment per atom 0.26 μB.", "Measured on Mn3Ga (tetragonal D0_22, I4/mmm): saturation moment per atom 0.25 μB (approximate value)."], "ground_state": {"method": "r²SCAN", "program": "dft", "energy_above_hull_meV_per_atom": 47}, "notes_on_the_results": {"notes": ["By their coarse meshes of k-points, the list's energies can be several meV off.", "The crystal's relaxation moved far from the starting structure.", "The crystal's relaxation began in space group Pmm2 with 4 atoms in the primitive cell, and ended within 0.03 Å of the higher symmetry of space group P4mm.", "The crystal lies 47 meV per atom above another structure of this formula, one from the Materials Project in space group I4/mmm.", "Another structure of this formula, one from the Materials Project in space group P6_3/mmc, lies 28 meV per atom below the crystal.", "The magnetic order is undecided, since the lowest states are too close to rank with confidence. One of them has a net moment of 3.7 μB per formula unit, and the values are for another. Spins are opposed in all of the Mn1–Mn2 pairs at 2.67 Å and in none of the Mn2–Mn2 pairs at 2.72 Å. The spins form (001) layers 2.0 Å apart, two up and two down.", "This is the lowest state found from 29 collinear starts. The list's distances and energies, per Mn, are from rougher runs with fewer k-points, on one structure close to the final one. With the two compared states relaxed and with the full k-points, this state lies 69 meV per Mn below parallel spins. The order that is lowest in the list ends 0.4 meV per Mn above this one. The list leaves out further states, from +6.0 up."]}}